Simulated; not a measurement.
{"series": "added O, on bare Si₀.₅Ge₀.₅(100), with buckled dimers (p(2×2))", "what_changes": "the coverage", "about": "These values are gathered from the members' own records, and the series may have further members that aren't given here. A pair of members is compared in the methods that have both. The methods disagree on it if two put it in opposite orders, each by more than any stated margin, and it's otherwise too close to tell if one is within that margin. Signs are counted likewise. A percentage is null where the mean size is within the margin. Agreement between methods doesn't show that they're right.", "quantities": [{"quantity": "the mean energy of 1/2 O₂(g) → O(surface), in eV", "methods_and_checks": ["r²SCAN+rVV10, on the lowest structures that a search on learned potentials and DFT's relaxations found. A mean or a change counts from the starting surface. RPBE, rev-vdW-DF2 and HSE06 are single points on the r²SCAN+rVV10 structures and lattice, and of those only rev-vdW-DF2 has dispersion. The cell keeps the untreated lattice, so a modified layer can be strained. Energies have no zero-point, thermal or spin–orbit terms, and none is a barrier. Against measurements, r²SCAN+rVV10 overbound atoms on metals by a mean 12% of their bonds (28% for halogens), where RPBE erred by 5%, and its shifts of levels were off by 38%. Both missed our marks. No binding energy was checked on a semiconductor."], "members": [{"member": "0.8 per nm², or 1/8 for each (1×1) cell of the unreconstructed face", "note": "Back bonds broken in the cell: 1. Added atoms that lie beneath a neighbour: 0.", "r²SCAN+rVV10": -3.84, "RPBE": -3.21, "rev-vdW-DF2": -3.67, "HSE06": -3.66}, {"member": "1.6 per nm², or 1/4 for each (1×1) cell of the unreconstructed face", "note": "Back bonds broken in the cell: 2. Added atoms that lie beneath a neighbour: 1.", "r²SCAN+rVV10": -3.89, "RPBE": -3.18, "rev-vdW-DF2": -3.7, "HSE06": -3.69}, {"member": "3.3 per nm², or 1/2 for each (1×1) cell of the unreconstructed face", "note": "Back bonds broken in the cell: 4. Added atoms that lie beneath a neighbour: 2.", "r²SCAN+rVV10": -4.0, "RPBE": -3.29, "rev-vdW-DF2": -3.78, "HSE06": -3.81}, {"member": "6.5 per nm², or 1 for each (1×1) cell of the unreconstructed face", "note": "Back bonds broken in the cell: 16. Added atoms that lie beneath a neighbour: 5. Atoms other than H, N, O, S and halogens that lie over 1.2 Å from the starting places that they best match: 4 Ge (up to 3.7 Å; 1 lifted by over 1.5 Å, and at most 2.9) and 3 Si (up to 2.4 Å; 1 lifted by over 1.5 Å, and at most 1.8). New bonds among the surface's own atoms: 4 Ge–Si, 2 Si–Si and 4 Ge–Ge.", "r²SCAN+rVV10": -4.18, "RPBE": -3.6, "rev-vdW-DF2": -4.01, "HSE06": -4.01}, {"member": "9.8 per nm², or 3/2 for each (1×1) cell of the unreconstructed face", "note": "Back bonds broken in the cell: 15. Added atoms that lie beneath a neighbour: 4. Atoms other than H, N, O, S and halogens that lie over 1.2 Å from the starting places that they best match: 3 Ge (up to 4.9 Å; 1 lifted by over 1.5 Å, and at most 2.3) and 3 Si (up to 3.5 Å; 1 lifted by over 1.5 Å, and at most 1.5). New bonds among the surface's own atoms: 1 Ge–Si and 4 Ge–Ge.", "r²SCAN+rVV10": -4.24, "RPBE": -3.64, "rev-vdW-DF2": -4.05, "HSE06": -4.06}, {"member": "13.1 per nm², or 2 for each (1×1) cell of the unreconstructed face", "note": "Back bonds broken in the cell: 20. Added atoms that lie beneath a neighbour: 4. Atoms other than H, N, O, S and halogens that lie over 1.2 Å from the starting places that they best match: 4 Ge (up to 4.8 Å; 2 lifted by over 1.5 Å, and at most 3.4) and 4 Si (up to 3.8 Å; 2 lifted by over 1.5 Å, and at most 2.0). With so many moved, another matching of the atoms could give far fewer broken and new bonds. New bonds among the surface's own atoms: 1 Ge–Si and 4 Ge–Ge.", "r²SCAN+rVV10": -4.23, "RPBE": -3.62, "rev-vdW-DF2": -4.03, "HSE06": -4.04}, {"member": "19.6 per nm², or 3 for each (1×1) cell of the unreconstructed face", "note": "Back bonds broken in the cell: 26. Added atoms that lie beneath a neighbour: 8. Atoms other than H, N, O, S and halogens that lie over 1.2 Å from the starting places that they best match: 4 Ge (up to 5.0 Å; 2 lifted by over 1.5 Å, and at most 2.6) and 4 Si (up to 4.3 Å; 2 lifted by over 1.5 Å, and at most 2.6). With so many moved, another matching of the atoms could give far fewer broken and new bonds. New bonds among the surface's own atoms: 5 Ge–Ge.", "r²SCAN+rVV10": -4.13, "RPBE": -3.48, "rev-vdW-DF2": -3.92, "HSE06": -3.93}], "agreement": {"margin": 0.03, "all methods": {"on_each_member's_sign": {"agree": 7, "disagree": 0}, "on_each_pair's_order": {"agree": 18, "disagree": 0, "too_close_to_tell": 3}}, "RPBE against r²SCAN+rVV10": {"on_each_member's_sign": {"agree": 7, "disagree": 0}, "on_each_pair's_order": {"agree": 18, "disagree": 0, "too_close_to_tell": 3}, "mean_difference": 0.641, "mean_absolute_difference_as_percent_of_the_mean_size": 15.7, "mean_absolute_difference_in_changes_between_members_as_percent_of_their_mean_size": 31.6}, "rev-vdW-DF2 against r²SCAN+rVV10": {"on_each_member's_sign": {"agree": 7, "disagree": 0}, "on_each_pair's_order": {"agree": 18, "disagree": 0, "too_close_to_tell": 3}, "mean_difference": 0.193, "mean_absolute_difference_as_percent_of_the_mean_size": 4.7, "mean_absolute_difference_in_changes_between_members_as_percent_of_their_mean_size": 11.7}, "HSE06 against r²SCAN+rVV10": {"on_each_member's_sign": {"agree": 7, "disagree": 0}, "on_each_pair's_order": {"agree": 18, "disagree": 0, "too_close_to_tell": 3}, "mean_difference": 0.187, "mean_absolute_difference_as_percent_of_the_mean_size": 4.6, "mean_absolute_difference_in_changes_between_members_as_percent_of_their_mean_size": 6.8}}}, {"quantity": "the rise of the vacuum level over the slab's inside, in eV", "methods_and_checks": ["r²SCAN+rVV10, on the lowest structures that a search on learned potentials and DFT's relaxations found. A mean or a change counts from the starting surface. RPBE, rev-vdW-DF2 and HSE06 are single points on the r²SCAN+rVV10 structures and lattice, and of those only rev-vdW-DF2 has dispersion. The cell keeps the untreated lattice, so a modified layer can be strained. Energies have no zero-point, thermal or spin–orbit terms, and none is a barrier. Against measurements, r²SCAN+rVV10 overbound atoms on metals by a mean 12% of their bonds (28% for halogens), where RPBE erred by 5%, and its shifts of levels were off by 38%. Both missed our marks. No binding energy was checked on a semiconductor. A rebuilt layer's shift of levels depends on the structure that its search ended in, which all the methods share. In 76 such layers a second search moved it by a mean 22% (0.24 eV) in r²SCAN+rVV10, and by up to 2 eV, with a change of sign. It moved 78 plain overlayers' shifts by a mean 4%, and seven of those by 0.05 to 0.5 eV."], "members": [{"member": "0.8 per nm², or 1/8 for each (1×1) cell of the unreconstructed face", "r²SCAN+rVV10": 0.01, "RPBE": 0.01, "rev-vdW-DF2": 0.01, "HSE06": 0.01}, {"member": "1.6 per nm², or 1/4 for each (1×1) cell of the unreconstructed face", "r²SCAN+rVV10": 0.17, "RPBE": 0.16, "rev-vdW-DF2": 0.16, "HSE06": 0.19}, {"member": "3.3 per nm², or 1/2 for each (1×1) cell of the unreconstructed face", "r²SCAN+rVV10": 0.22, "RPBE": 0.2, "rev-vdW-DF2": 0.21, "HSE06": 0.24}, {"member": "6.5 per nm², or 1 for each (1×1) cell of the unreconstructed face", "r²SCAN+rVV10": -0.44, "RPBE": -0.41, "rev-vdW-DF2": -0.41, "HSE06": -0.43}, {"member": "9.8 per nm², or 3/2 for each (1×1) cell of the unreconstructed face", "r²SCAN+rVV10": 0.02, "RPBE": 0.05, "rev-vdW-DF2": 0.09, "HSE06": 0.06}, {"member": "13.1 per nm², or 2 for each (1×1) cell of the unreconstructed face", "r²SCAN+rVV10": 0.15, "RPBE": 0.18, "rev-vdW-DF2": 0.21, "HSE06": 0.26}, {"member": "19.6 per nm², or 3 for each (1×1) cell of the unreconstructed face", "r²SCAN+rVV10": 0.32, "RPBE": 0.33, "rev-vdW-DF2": 0.39, "HSE06": 0.42}], "agreement": {"margin": 0.03, "all methods": {"on_each_member's_sign": {"agree": 5, "disagree": 0, "too_close_to_tell": 2}, "on_each_pair's_order": {"agree": 18, "disagree": 0, "too_close_to_tell": 3}}, "RPBE against r²SCAN+rVV10": {"on_each_member's_sign": {"agree": 5, "disagree": 0, "too_close_to_tell": 2}, "on_each_pair's_order": {"agree": 18, "disagree": 0, "too_close_to_tell": 3}, "mean_difference": 0.01, "mean_absolute_difference_as_percent_of_the_mean_size": 9.8, "mean_absolute_difference_in_changes_between_members_as_percent_of_their_mean_size": 9.1}, "rev-vdW-DF2 against r²SCAN+rVV10": {"on_each_member's_sign": {"agree": 5, "disagree": 0, "too_close_to_tell": 2}, "on_each_pair's_order": {"agree": 18, "disagree": 0, "too_close_to_tell": 3}, "mean_difference": 0.03, "mean_absolute_difference_as_percent_of_the_mean_size": 18.8, "mean_absolute_difference_in_changes_between_members_as_percent_of_their_mean_size": 16.1}, "HSE06 against r²SCAN+rVV10": {"on_each_member's_sign": {"agree": 5, "disagree": 0, "too_close_to_tell": 2}, "on_each_pair's_order": {"agree": 18, "disagree": 0, "too_close_to_tell": 3}, "mean_difference": 0.0429, "mean_absolute_difference_as_percent_of_the_mean_size": 22.6, "mean_absolute_difference_in_changes_between_members_as_percent_of_their_mean_size": 18.6}}}, {"quantity": "the energy to take off Si(g), in eV", "methods_and_checks": ["r²SCAN+rVV10. Each value is one local removal from the lowest structure that a search found, with ligands from within 5 Å. What stays behind was only relaxed, so a value is an upper bound, and can jump by several eV between members with the atom that was within reach and how well its hole heals. All the methods share those structures, so their agreement doesn't make such a jump a trend in etching. None has been checked against a measurement. RPBE, rev-vdW-DF2 and HSE06 are single points on the r²SCAN+rVV10 structures and lattice, and of those only rev-vdW-DF2 has dispersion. The cell keeps the untreated lattice, so a modified layer can be strained. Energies have no zero-point, thermal or spin–orbit terms, and none is a barrier."], "members": [{"member": "0.8 per nm², or 1/8 for each (1×1) cell of the unreconstructed face", "note": "Bonds cut: 1 Si–Si, 1 Ge–Si and 1 Si–O.", "r²SCAN+rVV10": 5.31, "RPBE": 4.58, "rev-vdW-DF2": 4.96, "HSE06": 5.15}, {"member": "1.6 per nm², or 1/4 for each (1×1) cell of the unreconstructed face", "note": "Bonds cut: 2 Ge–Si and 2 Si–O.", "r²SCAN+rVV10": 6.31, "RPBE": 5.49, "rev-vdW-DF2": 5.91, "HSE06": 6.22}, {"member": "3.3 per nm², or 1/2 for each (1×1) cell of the unreconstructed face", "note": "Bonds cut: 1 Ge–Si and 3 Si–O.", "r²SCAN+rVV10": 6.83, "RPBE": 5.85, "rev-vdW-DF2": 6.36, "HSE06": 6.71}, {"member": "6.5 per nm², or 1 for each (1×1) cell of the unreconstructed face", "note": "Bonds cut: 2 Si–Si, 1 Ge–Si and 1 Si–O.", "r²SCAN+rVV10": 6.14, "RPBE": 5.48, "rev-vdW-DF2": 5.76, "HSE06": 5.98}, {"member": "9.8 per nm², or 3/2 for each (1×1) cell of the unreconstructed face", "note": "Bonds cut: 2 Si–Si and 2 Si–O. With the rest in its lowest known form it would be 6.20 eV in r²SCAN+rVV10.", "r²SCAN+rVV10": 8.22, "RPBE": 7.41, "rev-vdW-DF2": 7.86, "HSE06": 8.14}, {"member": "13.1 per nm², or 2 for each (1×1) cell of the unreconstructed face", "note": "Bonds cut: 1 Si–Si and 3 Si–O. With the rest in its lowest known form it would be 6.60 eV in r²SCAN+rVV10.", "r²SCAN+rVV10": 6.77, "RPBE": 6.26, "rev-vdW-DF2": 6.35, "HSE06": 6.69}, {"member": "19.6 per nm², or 3 for each (1×1) cell of the unreconstructed face", "note": "Bonds cut: 2 Ge–Si and 2 Si–O. With the rest in its lowest known form it would be 8.79 eV in r²SCAN+rVV10.", "r²SCAN+rVV10": 9.09, "RPBE": 7.19, "rev-vdW-DF2": 8.08, "HSE06": 8.87}], "agreement": {"margin": 0.03, "all methods": {"on_each_member's_sign": {"agree": 7, "disagree": 0}, "on_each_pair's_order": {"agree": 18, "disagree": 2, "too_close_to_tell": 1}}, "RPBE against r²SCAN+rVV10": {"on_each_member's_sign": {"agree": 7, "disagree": 0}, "on_each_pair's_order": {"agree": 18, "disagree": 2, "too_close_to_tell": 1}, "mean_difference": -0.916, "mean_absolute_difference_as_percent_of_the_mean_size": 13.2, "mean_absolute_difference_in_changes_between_members_as_percent_of_their_mean_size": 30.6}, "rev-vdW-DF2 against r²SCAN+rVV10": {"on_each_member's_sign": {"agree": 7, "disagree": 0}, "on_each_pair's_order": {"agree": 20, "disagree": 0, "too_close_to_tell": 1}, "mean_difference": -0.484, "mean_absolute_difference_as_percent_of_the_mean_size": 7.0, "mean_absolute_difference_in_changes_between_members_as_percent_of_their_mean_size": 14.0}, "HSE06 against r²SCAN+rVV10": {"on_each_member's_sign": {"agree": 7, "disagree": 0}, "on_each_pair's_order": {"agree": 20, "disagree": 0, "too_close_to_tell": 1}, "mean_difference": -0.13, "mean_absolute_difference_as_percent_of_the_mean_size": 1.9, "mean_absolute_difference_in_changes_between_members_as_percent_of_their_mean_size": 4.1}}}, {"quantity": "the energy to take off SiO(g), in eV", "methods_and_checks": ["r²SCAN+rVV10. Each value is one local removal from the lowest structure that a search found, with ligands from within 5 Å. What stays behind was only relaxed, so a value is an upper bound, and can jump by several eV between members with the atom that was within reach and how well its hole heals. All the methods share those structures, so their agreement doesn't make such a jump a trend in etching. None has been checked against a measurement. RPBE, rev-vdW-DF2 and HSE06 are single points on the r²SCAN+rVV10 structures and lattice, and of those only rev-vdW-DF2 has dispersion. The cell keeps the untreated lattice, so a modified layer can be strained. Energies have no zero-point, thermal or spin–orbit terms, and none is a barrier."], "members": [{"member": "0.8 per nm², or 1/8 for each (1×1) cell of the unreconstructed face", "note": "Bonds cut: 3 Ge–Si and 2 Si–O. It had none of its 1 ligand, and took 1 from other atoms.", "r²SCAN+rVV10": 4.19, "RPBE": 2.76, "rev-vdW-DF2": 3.37, "HSE06": 3.94}, {"member": "1.6 per nm², or 1/4 for each (1×1) cell of the unreconstructed face", "note": "Bonds cut: 3 Ge–Si and 3 Si–O. It had none of its 1 ligand, and took 1 from other atoms. With the rest in its lowest known form it would be 3.89 eV in r²SCAN+rVV10.", "r²SCAN+rVV10": 4.5, "RPBE": 2.86, "rev-vdW-DF2": 3.59, "HSE06": 4.19}, {"member": "3.3 per nm², or 1/2 for each (1×1) cell of the unreconstructed face", "note": "Bonds cut: 1 Si–Si, 2 Ge–Si and 3 Si–O. It had none of its 1 ligand, and took 1 from other atoms.", "r²SCAN+rVV10": 3.73, "RPBE": 2.35, "rev-vdW-DF2": 3.06, "HSE06": 3.51}, {"member": "6.5 per nm², or 1 for each (1×1) cell of the unreconstructed face", "note": "Bonds cut: 3 Ge–Si, 1 Si–Si and 2 Si–O. It had none of its 1 ligand, and took 1 from other atoms.", "r²SCAN+rVV10": 3.53, "RPBE": 2.35, "rev-vdW-DF2": 2.91, "HSE06": 3.2}, {"member": "9.8 per nm², or 3/2 for each (1×1) cell of the unreconstructed face", "note": "Bonds cut: 1 Ge–Si and 3 Si–O. It had 1 of its 1 ligand already. With the rest in its lowest known form it would be 5.12 eV in r²SCAN+rVV10.", "r²SCAN+rVV10": 5.37, "RPBE": 4.11, "rev-vdW-DF2": 4.85, "HSE06": 5.07}, {"member": "13.1 per nm², or 2 for each (1×1) cell of the unreconstructed face", "note": "Bonds cut: 3 Si–O and 1 Ge–O. It had 1 of its 1 ligand already. With the rest in its lowest known form it would be 5.80 eV in r²SCAN+rVV10.", "r²SCAN+rVV10": 6.32, "RPBE": 5.04, "rev-vdW-DF2": 5.57, "HSE06": 6.06}, {"member": "19.6 per nm², or 3 for each (1×1) cell of the unreconstructed face", "note": "Bonds cut: 1 Ge–Si and 3 Si–O. It had 1 of its 1 ligand already.", "r²SCAN+rVV10": 5.67, "RPBE": 4.77, "rev-vdW-DF2": 4.94, "HSE06": 5.72}], "agreement": {"margin": 0.03, "all methods": {"on_each_member's_sign": {"agree": 7, "disagree": 0}, "on_each_pair's_order": {"agree": 20, "disagree": 0, "too_close_to_tell": 1}}, "RPBE against r²SCAN+rVV10": {"on_each_member's_sign": {"agree": 7, "disagree": 0}, "on_each_pair's_order": {"agree": 20, "disagree": 0, "too_close_to_tell": 1}, "mean_difference": -1.3, "mean_absolute_difference_as_percent_of_the_mean_size": 27.2, "mean_absolute_difference_in_changes_between_members_as_percent_of_their_mean_size": 21.1}, "rev-vdW-DF2 against r²SCAN+rVV10": {"on_each_member's_sign": {"agree": 7, "disagree": 0}, "on_each_pair's_order": {"agree": 21, "disagree": 0}, "mean_difference": -0.717, "mean_absolute_difference_as_percent_of_the_mean_size": 15.1, "mean_absolute_difference_in_changes_between_members_as_percent_of_their_mean_size": 12.3}, "HSE06 against r²SCAN+rVV10": {"on_each_member's_sign": {"agree": 7, "disagree": 0}, "on_each_pair's_order": {"agree": 21, "disagree": 0}, "mean_difference": -0.231, "mean_absolute_difference_as_percent_of_the_mean_size": 5.2, "mean_absolute_difference_in_changes_between_members_as_percent_of_their_mean_size": 10.2}}}, {"quantity": "the energy to take off GeO(g), in eV", "methods_and_checks": ["r²SCAN+rVV10. Each value is one local removal from the lowest structure that a search found, with ligands from within 5 Å. What stays behind was only relaxed, so a value is an upper bound, and can jump by several eV between members with the atom that was within reach and how well its hole heals. All the methods share those structures, so their agreement doesn't make such a jump a trend in etching. None has been checked against a measurement. RPBE, rev-vdW-DF2 and HSE06 are single points on the r²SCAN+rVV10 structures and lattice, and of those only rev-vdW-DF2 has dispersion. The cell keeps the untreated lattice, so a modified layer can be strained. Energies have no zero-point, thermal or spin–orbit terms, and none is a barrier."], "members": [{"member": "0.8 per nm², or 1/8 for each (1×1) cell of the unreconstructed face", "note": "Bonds cut: 3 Ge–Ge, 1 Ge–Si and 2 Si–O. It had none of its 1 ligand, and took 1 from other atoms.", "r²SCAN+rVV10": 4.98, "RPBE": 3.4, "rev-vdW-DF2": 4.13, "HSE06": 4.74}, {"member": "1.6 per nm², or 1/4 for each (1×1) cell of the unreconstructed face", "note": "Bonds cut: 2 Ge–Ge, 1 Ge–Si and 3 Si–O. It had none of its 1 ligand, and took 1 from other atoms.", "r²SCAN+rVV10": 5.03, "RPBE": 3.45, "rev-vdW-DF2": 4.23, "HSE06": 4.78}, {"member": "3.3 per nm², or 1/2 for each (1×1) cell of the unreconstructed face", "note": "Bonds cut: 1 Ge–Ge, 2 Ge–Si and 2 Si–O. It had none of its 1 ligand, and took 1 from other atoms.", "r²SCAN+rVV10": 4.93, "RPBE": 3.33, "rev-vdW-DF2": 4.04, "HSE06": 4.66}, {"member": "6.5 per nm², or 1 for each (1×1) cell of the unreconstructed face", "note": "Bonds cut: 1 Ge–O and 1 Si–O. It had 1 of its 1 ligand already.", "r²SCAN+rVV10": 3.93, "RPBE": 3.08, "rev-vdW-DF2": 3.51, "HSE06": 3.73}, {"member": "9.8 per nm², or 3/2 for each (1×1) cell of the unreconstructed face", "note": "Bonds cut: 1 Ge–O and 1 Si–O. It had 1 of its 1 ligand already.", "r²SCAN+rVV10": 3.76, "RPBE": 2.86, "rev-vdW-DF2": 3.38, "HSE06": 3.5}, {"member": "13.1 per nm², or 2 for each (1×1) cell of the unreconstructed face", "note": "Bonds cut: 2 Ge–Ge and 1 Si–O. It had 1 of its 1 ligand already. With the rest in its lowest known form it would be 3.87 eV in r²SCAN+rVV10.", "r²SCAN+rVV10": 4.53, "RPBE": 3.38, "rev-vdW-DF2": 3.95, "HSE06": 4.26}, {"member": "19.6 per nm², or 3 for each (1×1) cell of the unreconstructed face", "note": "Bonds cut: 2 Ge–Ge and 1 Si–O. It had 1 of its 1 ligand already.", "r²SCAN+rVV10": 3.35, "RPBE": 2.16, "rev-vdW-DF2": 2.78, "HSE06": 2.98}], "agreement": {"margin": 0.03, "all methods": {"on_each_member's_sign": {"agree": 7, "disagree": 0}, "on_each_pair's_order": {"agree": 19, "disagree": 1, "too_close_to_tell": 1}}, "RPBE against r²SCAN+rVV10": {"on_each_member's_sign": {"agree": 7, "disagree": 0}, "on_each_pair's_order": {"agree": 19, "disagree": 1, "too_close_to_tell": 1}, "mean_difference": -1.26, "mean_absolute_difference_as_percent_of_the_mean_size": 29.0, "mean_absolute_difference_in_changes_between_members_as_percent_of_their_mean_size": 47.6}, "rev-vdW-DF2 against r²SCAN+rVV10": {"on_each_member's_sign": {"agree": 7, "disagree": 0}, "on_each_pair's_order": {"agree": 21, "disagree": 0}, "mean_difference": -0.641, "mean_absolute_difference_as_percent_of_the_mean_size": 14.7, "mean_absolute_difference_in_changes_between_members_as_percent_of_their_mean_size": 30.9}, "HSE06 against r²SCAN+rVV10": {"on_each_member's_sign": {"agree": 7, "disagree": 0}, "on_each_pair's_order": {"agree": 21, "disagree": 0}, "mean_difference": -0.266, "mean_absolute_difference_as_percent_of_the_mean_size": 6.1, "mean_absolute_difference_in_changes_between_members_as_percent_of_their_mean_size": 7.0}}}, {"quantity": "the energy to take off Ge(g), in eV", "methods_and_checks": ["r²SCAN+rVV10. Each value is one local removal from the lowest structure that a search found, with ligands from within 5 Å. What stays behind was only relaxed, so a value is an upper bound, and can jump by several eV between members with the atom that was within reach and how well its hole heals. All the methods share those structures, so their agreement doesn't make such a jump a trend in etching. None has been checked against a measurement. RPBE, rev-vdW-DF2 and HSE06 are single points on the r²SCAN+rVV10 structures and lattice, and of those only rev-vdW-DF2 has dispersion. The cell keeps the untreated lattice, so a modified layer can be strained. Energies have no zero-point, thermal or spin–orbit terms, and none is a barrier."], "members": [{"member": "6.5 per nm², or 1 for each (1×1) cell of the unreconstructed face", "note": "Bonds cut: 2 Ge–O. With the rest in its lowest known form it would be 5.42 eV in r²SCAN+rVV10.", "r²SCAN+rVV10": 5.65, "RPBE": 4.69, "rev-vdW-DF2": 5.26, "HSE06": 5.44}, {"member": "9.8 per nm², or 3/2 for each (1×1) cell of the unreconstructed face", "note": "Bonds cut: 2 Ge–Ge and 1 Ge–O.", "r²SCAN+rVV10": 4.83, "RPBE": 4.12, "rev-vdW-DF2": 4.8, "HSE06": 4.48}, {"member": "13.1 per nm², or 2 for each (1×1) cell of the unreconstructed face", "note": "Bonds cut: 1 Ge–Ge and 1 Ge–O. With the rest in its lowest known form it would be 3.97 eV in r²SCAN+rVV10.", "r²SCAN+rVV10": 4.18, "RPBE": 3.56, "rev-vdW-DF2": 3.96, "HSE06": 3.83}, {"member": "19.6 per nm², or 3 for each (1×1) cell of the unreconstructed face", "note": "Bonds cut: 2 Ge–O. With the rest in its lowest known form it would be 4.69 eV in r²SCAN+rVV10.", "r²SCAN+rVV10": 4.81, "RPBE": 3.5, "rev-vdW-DF2": 4.51, "HSE06": 4.21}], "agreement": {"margin": 0.03, "all methods": {"on_each_member's_sign": {"agree": 4, "disagree": 0}, "on_each_pair's_order": {"agree": 4, "disagree": 1, "too_close_to_tell": 1}}, "RPBE against r²SCAN+rVV10": {"on_each_member's_sign": {"agree": 4, "disagree": 0}, "on_each_pair's_order": {"agree": 4, "disagree": 1, "too_close_to_tell": 1}, "mean_difference": -0.9, "mean_absolute_difference_as_percent_of_the_mean_size": 18.5, "mean_absolute_difference_in_changes_between_members_as_percent_of_their_mean_size": 52.4}, "rev-vdW-DF2 against r²SCAN+rVV10": {"on_each_member's_sign": {"agree": 4, "disagree": 0}, "on_each_pair's_order": {"agree": 5, "disagree": 0, "too_close_to_tell": 1}, "mean_difference": -0.235, "mean_absolute_difference_as_percent_of_the_mean_size": 4.8, "mean_absolute_difference_in_changes_between_members_as_percent_of_their_mean_size": 26.2}, "HSE06 against r²SCAN+rVV10": {"on_each_member's_sign": {"agree": 4, "disagree": 0}, "on_each_pair's_order": {"agree": 5, "disagree": 0, "too_close_to_tell": 1}, "mean_difference": -0.377, "mean_absolute_difference_as_percent_of_the_mean_size": 7.8, "mean_absolute_difference_in_changes_between_members_as_percent_of_their_mean_size": 26.4}}}]}